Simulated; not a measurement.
{"formula": "YPd3Au4", "space_group": "Immm", "property": "Bader charges", "method": {"name": "r²SCAN, with Bader's analysis of the density", "program": "our DFT code", "known_error": "In our tests on over 100 crystals, our DFT code's and VASP's mean charges of an element differed by 0.01 e in the median, and by about 0.3 e at most, in perchlorates, where our DFT code's match a calculation with all the electrons."}, "notes": ["Sites are numbered by element in the order of the structure's list, and are given only where an element's atoms differ by 0.05 e or more.", "A Bader charge is not an oxidation state: in a salt it's usually smaller, and in an alloy it also counts how the atoms share the space.", "Our own script averages the atoms' charges, and gives any maximum of the density on a bond between two like atoms of a non-metal or metalloid to those atoms.", "Electrons between the atoms, as in an electride, count as an atom's unless the density has a maximum there.", "The values leave out spin–orbit coupling."], "structure": {"cell": {"a": 4.001, "b": 4.147, "c": 16.78}, "sites": [["Y", "2a", 0, 0, 0], ["Pd", "2c", 0.5, 0.5, 0], ["Pd", "4j", 0.5, 0, 0.1261], ["Au", "4i", 0, 0, 0.2536], ["Au", "4j", 0.5, 0, 0.3743]], "relaxed_in": "r²SCAN", "starting_structure": "a calculated one from the Alexandria database"}, "values": {"mean_charges_e": {"Y": 1.79, "Pd": -0.29, "Au": -0.23}, "charges_of_unlike_sites_e": {"Pd1": -0.45, "Pd2": -0.21, "Au1": -0.08, "Au2": -0.39}, "mean_basin_volumes_Å3": {"Y": 13.0, "Pd": 17.3, "Au": 18.6}}, "ground_state": {"method": "r²SCAN", "program": "our DFT code", "energy_above_hull_meV_per_atom": 18, "magnetic_order": "none"}, "run_times": {"this_property": ["Our DFT code, r²SCAN single point with Bader charges (8 atoms, 675 k-points): 30 s on 4 vCPUs (AMD EPYC)."]}}